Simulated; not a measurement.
{"formula": "Mn3C", "space_group": "Pnma", "property": "thermal expansion", "method": {"name": "the quasi-harmonic approximation to first order (Grüneisen's relation), by finite displacements in r²SCAN", "program": "The DFT code for the forces and stresses, with our own scripts for the phonons and their sums", "known_error": "In our test of r²SCAN on 24 metals, mostly elements, the mean coefficient near 300 K was typically 10% from the measured one, and nine in ten were within 27%, while along an axis r²SCAN and PBEsol differed by up to 7 × 10⁻⁶/K in seven metals, and by 17 in a layered one."}, "notes": ["The phonons are frozen waves at 4 special wavevectors, in supercells of up to 32 atoms, with the crystal pulled and pushed by up to 0.8%.", "The modes and the stiffness are kept as at 0 K, so above 300 K a real crystal's coefficient usually rises further than these do.", "The full quasi-harmonic approximation, which lets the crystal soften as it swells and here, as a simplification, takes each frequency as a straight line in the strain, is no surer than the first order.", "The listed modes are at the volume of 0 K, and their Grüneisen parameters are for pressure from all sides. A single mode's is less sure than a group's, above all at a low frequency.", "In a metal the axes are much less sure than their mean.", "Left out are defects, melting and other changes of phase, and any anharmonicity beyond the modes' shift with strain.", "The spins are held in their order of 0 K at every temperature, so the change of volume as that order is lost, as in Invar, is left out too, as is their heat capacity.", "In our test the first-order coefficient in plain r²SCAN was 15% too low for Ti, and 11% for Cu.", "Heat's excitation of an ion's low-lying d or f levels isn't calculated, so where such levels are unequally filled the axes can be far off.", "In our test of r²SCAN on magnetic metals, the mean coefficient was 1% too high for Fe, 18% too high for Co, 19% too low for Ni (against values from memory), and 2.4 times the measured one for Cr, which is near its Néel point.", "A mean coefficient is over the directions, and at one temperature unless a range is named. The bulk moduli are Reuss's bound. Those at 0 and 300 K are the static lattice's at those temperatures' volumes, so they have only the softening that comes from swelling. The modes are grouped by frequency, and their Grüneisen parameters are weighted by heat capacity. Those, the thermal pressures and any compliances are at the volume of 0 K with zero-point motion, and the mean coefficient is the thermal pressure over three times the modulus there.", "Wavevectors q are in the reciprocal axes of the conventional cell.", "The remaining notes are on the crystal's structure and ground state.", "A real form can lie above another if it is made at high pressure or temperature. DFT can also misrank two forms, as r²SCAN puts rutile above anatase, and hcp Co above bcc.", "r²SCAN can give a metal moments that are too large, or that the real one lacks, and can choose the wrong order."], "caution": "Some of these results are doubtful; see the notes after them.", "values": {"mean_linear_expansion_at_300_K_1e-6_per_K": 11.8, "expansion_by_axis_at_300_K_1e-6_per_K": {"a": 13.4, "b": 9.5, "c": 12.3}, "thermal_pressure_by_axis_at_300_K_MPa_per_K": {"a": 4.7, "b": 2.9, "c": 4.2}, "compliances_at_0_K_per_TPa": {"S11": 3.76, "S22": 5.22, "S33": 4.55, "S12": -0.35, "S13": -0.8, "S23": -0.97}, "mean_linear_expansion_by_temperature_1e-6_per_K": {"100 K": 5.6, "200 K": 10.1, "300 K": 11.8, "400 K": 12.4, "500 K": 12.7, "700 K": 12.9, "1000 K": 12.7, "1300 K": null}, "mean_linear_expansion_from_300_to_1000_K_1e-6_per_K": 12.7, "fully_quasi_harmonic_expansion_at_300_K_1e-6_per_K": 12.3, "electrons_part_of_expansion_1e-6_per_K": -0.4, "mean_gruneisen_parameter_at_300_K": 1.13, "mean_frequency_by_third_of_the_modes_cm-1": {"lowest": 150, "middle": 231, "highest": 422}, "gruneisen_parameter_by_third_of_the_modes": {"lowest": 1.2, "middle": 1.1, "highest": 1.3}, "part_of_mean_expansion_by_third_of_the_modes_1e-6_per_K": {"lowest": 4.5, "middle": 4.0, "highest": 3.6}, "thermal_pressure_at_300_K_MPa_per_K": 3.8, "zero_point_swelling_percent_of_volume": 0.82, "volume_at_300_K_Å3_per_atom": 10.88, "density_at_300_K_g_per_cm3": 6.74, "static_bulk_modulus_GPa": 110, "bulk_modulus_at_0_K_GPa": 108, "bulk_modulus_at_300_K_GPa": 106, "heat_capacity_at_constant_pressure_at_300_K_J_per_K_mol_atoms": 22.1, "specific_heat_at_300_K_J_per_g_K": 0.499, "electrons_part_of_heat_capacity_J_per_K_mol_atoms": 0.4, "calculated_wavevectors": [{"at": "q = (0, 1/2, 0)", "percent_of_zone": 25.0, "modes_as_cm-1_and_gruneisen_parameter": [[58, 1.2], [58, 1.2], [87, 1.7], [87, 1.7], [110, 1.7], [110, 1.7], [132, 1.5], [132, 1.5], [159, 1.2], [159, 1.2], [175, 1.29], [175, 1.29], [181, 1.13], [181, 1.13], [185, 1.3], [185, 1.3], [194, 1.36], [194, 1.36], [214, 0.74], [214, 0.74], [226, 0.44], [226, 0.44], [228, 1.18], [228, 1.18], [248, 1.19], [248, 1.19], [252, 1.32], [252, 1.32], [268, 1.64], [268, 1.64], [273, 0.86], [273, 0.86], [290, 0.98], [290, 0.98], [312, 1.17], [312, 1.17], [350, 1.8], [350, 1.8], [407, 1.67], [407, 1.67], [438, 1.52], [438, 1.52], [462, 0.78], [462, 0.78], [554, 1.28], [554, 1.28], [570, 1.07], [570, 1.07]]}, {"at": "q = (1/2, 1/2, 0)", "percent_of_zone": 25.0, "modes_as_cm-1_and_gruneisen_parameter": [[115, 1.1], [115, 1.1], [115, 1.1], [115, 1.1], [133, 0.8], [133, 0.8], [133, 0.8], [133, 0.8], [173, 1.21], [173, 1.21], [173, 1.21], [173, 1.21], [182, 1.25], [182, 1.25], [182, 1.25], [182, 1.25], [201, 1.25], [201, 1.25], [201, 1.25], [201, 1.25], [215, 0.91], [215, 0.91], [215, 0.91], [215, 0.91], [228, 1.1], [228, 1.1], [228, 1.1], [228, 1.1], [278, 1.23], [278, 1.23], [278, 1.23], [278, 1.23], [294, 1.25], [294, 1.25], [294, 1.25], [294, 1.25], [375, 1.75], [375, 1.75], [375, 1.75], [375, 1.75], [449, 0.99], [449, 0.99], [449, 0.99], [449, 0.99], [565, 1.24], [565, 1.24], [565, 1.24], [565, 1.24]]}, {"at": "q = (0, 1/2, 1/2)", "percent_of_zone": 25.0, "modes_as_cm-1_and_gruneisen_parameter": [[114, 1.4], [114, 1.4], [129, 1.5], [129, 1.5], [141, 1.8], [141, 1.8], [153, 0.8], [153, 0.8], [159, 1.3], [159, 1.3], [166, 0.8], [166, 0.8], [187, 1.22], [187, 1.22], [189, 1.69], [189, 1.69], [190, 0.9], [190, 0.9], [202, 0.69], [202, 0.69], [209, 1.26], [209, 1.26], [220, 1.27], [220, 1.27], [235, 1.22], [235, 1.22], [245, 0.61], [245, 0.61], [260, 1.21], [260, 1.21], [274, 1.05], [274, 1.05], [286, 1.32], [286, 1.32], [307, 1.06], [307, 1.06], [333, 1.82], [333, 1.82], [411, 1.41], [411, 1.41], [450, 1.14], [450, 1.14], [459, 1.12], [459, 1.12], [559, 1.15], [559, 1.15], [566, 1.26], [566, 1.26]]}, {"at": "q = (1/2, 1/2, 1/2)", "percent_of_zone": 25.0, "modes_as_cm-1_and_gruneisen_parameter": [[133, 0.6], [133, 0.6], [133, 0.6], [133, 0.6], [153, 1.2], [153, 1.2], [153, 1.2], [153, 1.2], [170, 1.17], [170, 1.17], [170, 1.17], [170, 1.17], [180, 0.93], [180, 0.93], [180, 0.93], [180, 0.93], [191, 1.47], [191, 1.47], [191, 1.47], [191, 1.47], [208, 0.94], [208, 0.94], [208, 0.94], [208, 0.94], [230, 1.24], [230, 1.24], [230, 1.24], [230, 1.24], [274, 1.08], [274, 1.08], [274, 1.08], [274, 1.08], [297, 0.97], [297, 0.97], [297, 0.97], [297, 0.97], [375, 1.64], [375, 1.64], [375, 1.64], [375, 1.64], [458, 1.09], [458, 1.09], [458, 1.09], [458, 1.09], [564, 1.13], [564, 1.13], [564, 1.13], [564, 1.13]]}]}, "measured": ["Measured: density 7.53 g/cm³ (X-ray).", "Measured: heat capacity 93.43 J/(mol K) (298.15 K).", "Measured: linear thermal expansion coefficient 7 10⁻⁶/K."], "structure": {"cell": {"a": 5.211, "b": 7.032, "c": 4.684}, "sites": [["Mn", "4c", 0.0439, 0.25, 0.1677], ["Mn", "8d", 0.1744, 0.0701, 0.6677], ["C", "4c", 0.3748, 0.25, 0.9337]], "relaxed_in": "r²SCAN", "starting_structure": "a calculated one from the Materials Project"}, "ground_state": {"method": "r²SCAN", "program": "dft", "energy_above_hull_meV_per_atom": 98, "magnetic_order": "ferrimagnetic", "kind_of_order_is_decided_in_this_method": false}, "notes_on_the_results": {"notes": ["As a check, a set that samples the zone more coarsely (one special wavevector, in a supercell of 32 atoms) gives a mean coefficient of 11.9 × 10⁻⁶/K and a mean Grüneisen parameter of 1.15, both at 300 K. Along an axis the two sets' coefficients differ by up to 1.2 × 10⁻⁶/K. Both sets were chosen by the learned potential PET-OMat, which gives 14.9 × 10⁻⁶/K for the mean coefficient at 300 K, on a structure that the potential relaxed and DFT didn't.", "By 1300 K its length along an axis has changed by over 1.7%, beyond which this first-order theory isn't trusted. At face value, and if the crystal stays solid, its mean coefficient is 12.5 × 10⁻⁶/K at 1300 K, which isn't counted as a result.", "In the coarser set of wavevectors, the Grüneisen parameters of the groups of modes differ by up to 0.11, and their mean frequencies by up to 3%.", "No mode at these wavevectors has a negative Grüneisen parameter.", "In DFT the crystal has no imaginary mode at the wavevectors that were calculated for these numbers, near the volume that zero-point motion gives it. The electrons are smeared by 0.25 eV, which can hide an instability that comes from states near the Fermi level. The crystal is stable throughout the zone in the learned potential PET-OMat, on a structure that the potential relaxed and DFT didn't.", "A separate calculation of its harmonic spectrum, by frozen waves, found no imaginary mode at its own wavevectors.", "The remaining notes are on the crystal's structure and ground state.", "Another structure of this formula, one built by analogy with a form of Fe₃C, in space group P6_322, lies 29 meV per atom below the crystal.", "The magnetic order is undecided, since the lowest states are too close to rank with confidence."]}, "run_times": {"this_property": ["The learned potential PET-OMat, relaxation, and quasi-harmonic phonons in supercells (16-atom unit cell): 2.6 min on 4 vCPUs (AMD EPYC).", "r²SCAN single point, 174 runs (spin-polarised): from 10 s (16 atoms, 240 k-points) to 2.6 min (32 atoms, 96 k-points) on 16 vCPUs (AMD EPYC), summing to 3.7 h.", "Together these used 60 vCPU-hours."]}}